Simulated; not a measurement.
{"formula": "Nb6VSn", "space_group": "Pm-3", "property": "optical response and colour of a metal", "method": {"name": "r²SCAN", "program": "dft", "known_error": "In our tests on 21 metals, its reflectance near 633 nm missed the measured one by 4 percentage points in the median, but by 19 to 28 in copper, TiN and AuAl₂, and in an earlier test by 38 in VN."}, "notes": ["The spectrum is that of independent particles, without local fields or spin–orbit coupling. The free electrons' damping isn't calculated, but taken as 0.1 eV. The transitions between bands are smeared by 0.1 eV, and their lifetimes, which would smooth peaks and dips, are left out.", "A reflectance is a flat surface's at normal incidence, and the colour is that of its mirror reflection in daylight. They and ε are means over polarisations. The film is free-standing and has that mean ε, and the sunlight is AM1.5G. The sphere is far smaller than the wavelength, and a value for a range is a mean over photon energy.", "These are the figures of the magnetic order that is given, and can change much with that order. The plasma energy and colour can be far off if the moments are false.", "The lowest plasmon is taken as the first energy at which ε₁ rises through zero with an ε₂ under 2, or under 5 if that zero is sharp. The strongest peak of energy loss can lie far higher. Over 8 eV ε₁ often grazes zero, so the plasmon can be many eV wide, and another zero could have counted. Its energy hasn't been tested against measurement.", "The remaining notes are on the crystal's structure and ground state.", "r²SCAN can give a metal moments that are too large, or that the real one lacks, and can choose the wrong order."], "values": {"unscreened_plasma_energy_of_free_electrons_eV": 2.74, "lowest_plasmon_eV": 19.68, "interband_onset_eV": null, "reflectance_percent": {"450 nm": 57, "550 nm": 61, "633 nm": 64, "650 nm": 64}, "permittivity_at_633_nm": {"ε1": -6.8, "ε2": 29}, "interband_ε2": {"0.5 eV": 112, "0.75 eV": 88, "1 eV": 67, "1.25 eV": 54, "1.5 eV": 41, "2 eV": 28, "3 eV": 18, "5 eV": 10}, "plasmonic_quality_−ε1/ε2_at_633_nm": 0.23, "colour_CIELAB": {"L*": 83, "a*": -1, "b*": 3, "C*": 3}, "sunlight_absorbed_by_an_opaque_piece_percent": 34, "daylight_through_a_10_nm_film_percent": 16, "absorption_of_a_small_sphere_in_water_um2_per_um3": {"400 to 700 nm": 12, "700 to 1350 nm": 3.2}, "mean_interband_ε2_from_800_to_2500_nm": 69}, "structure": {"cell": {"a": 5.237}, "sites": [["Nb", "6f", 0.2401, 0, 0.5], ["V", "1a", 0, 0, 0], ["Sn", "1b", 0.5, 0.5, 0.5]], "relaxed_in": "r²SCAN", "starting_structure": "a calculated one from the Alexandria database"}, "ground_state": {"method": "r²SCAN", "program": "dft", "energy_above_hull_meV_per_atom": 6, "magnetic_order": "ferromagnetic"}, "notes_on_the_results": {"notes": ["The mean ε₁ first rises through zero at 0.14 eV, but with an ε₂ of 408 that is too damped to count as a plasmon. The lowest zero that is sharp, or has little loss, is the plasmon at 19.68 eV.", "The mean ε₂ of the transitions between bands is already over 1 at 0.3 eV, the lowest energy that is looked at, so no onset is given. A clear window, in which it stays under 1 just above the plasmon, is looked for only where the plasmon lies under 5 eV.", "The absorption of a small sphere of it in water has no strong, clear peak between 0.5 and 5 eV, but rises to 51 μm² per μm³ by 5 eV. The sphere's plasmon needs ε₁ near −3.5 and a small ε₂."]}, "run_times": {"this_property": ["r²SCAN single point with independent-particle optics (8 atoms, 1,024 k-points, 132 bands, k·p interpolation between the k-points, spin-polarised): 2.1 min on 4 vCPUs (AMD EPYC)."]}}